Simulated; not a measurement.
{"formula": "KEuGeS4", "space_group": "P2_1", "property": "magnetic moments under pressure", "method": {"name": "r²SCAN+rVV10, from cells of slightly less and more volume with the shape and atoms relaxed, at 0 K", "program": "dft", "known_error": "In our tests of r²SCAN on three strongly magnetic metals, the net moment's fall with pressure was within 12% of the measured one in two of them, but three times too small in YFe₂, and in 29 crystals whose d ln m/d ln V was 1 or more, another meta-GGA found no magnetic order in half, and typically differed by a factor of two in the rest."}, "notes": ["The remaining notes are on the crystal's structure and ground state.", "r²SCAN can make the volume of a compound of divalent Eu 5% too small. It also binds trivalent Eu too weakly, by about 0.6 eV for each Eu atom beyond its usual error, in our test against measurement."], "caution": "The crystal's structure or ground state is in some doubt; see the notes after the results.", "values": {"log_moment_slope_with_log_volume": 0.01, "hydrostatic_bulk_modulus_GPa": 23.2}, "structure": {"cell": {"a": 6.617, "b": 6.665, "c": 8.521, "beta": 107.71}, "sites": [["K", "2a", 0.2358, 0, 0.4363], ["Eu", "2a", 0.2658, 0.9743, 0.9426], ["Ge", "2a", 0.2807, 0.5188, 0.1831], ["S", "2a", 0.0742, 0.5728, 0.9283], ["S", "2a", 0.0842, 0.5246, 0.3478], ["S", "2a", 0.4739, 0.2568, 0.7704], ["S", "2a", 0.4785, 0.2459, 0.212]], "relaxed_in": "r²SCAN+rVV10", "starting_structure": "a measured one from the Crystallography Open Database"}, "ground_state": {"method": "r²SCAN+rVV10", "program": "dft", "energy_above_hull_meV_per_atom": 18, "magnetic_order": "ferromagnetic", "kind_of_order_is_decided_in_this_method": false}, "notes_on_the_results": {"notes": ["With 2% less and more volume (steps of 0.02 in ln V), and the shape and atoms relaxed, in the same magnetic order, the pressure changes by +0.48 and −0.45 GPa, which is a bulk modulus of 23.2 GPa. Each 1% of volume changes a by 0.18%, b by 0.46% and c by 0.30%, and the angles too.", "The integral of the spin density's size, which is 0.99 μB per atom, changes by +0.02% when squeezed and by +0.05% when stretched, so d ln m/d ln V is 0.01. The net moment doesn't change.", "The remaining notes are on the crystal's structure and ground state.", "Its Eu has a moment of about 6 μB, which marks it as trivalent, or nearly so. The real trivalent ion has no moment in its ground state, since its orbital moment, which is left out here, cancels its spin. r²SCAN+rVV10 also puts its one empty majority-spin 4f level at or just above the Fermi level, which closes any real gap or makes it far too narrow.", "The magnetic order is undecided, since the lowest states are too close to rank with confidence.", "r²SCAN puts europium's filled 4f states too high, which often closes a gap, and then makes its magnetic order unreliable. In that functional the crystal's electrons nearly fill whole bands, so the real one may well be a semiconductor.", "r²SCAN+rVV10 can choose the wrong magnetic order in a metal."]}, "run_times": {"this_property": ["r²SCAN+rVV10 relaxation in a fixed cell, 9 runs (14 atoms, 240 k-points, spin-polarised): from 77 s (3 steps) to 2.5 min (5 steps) on 16 vCPUs (AMD EPYC), summing to 17 min."]}}